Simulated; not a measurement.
{"formula": "CrH2P3O10·2H2O", "space_group": "P2/c", "property": "orbital make-up of the electronic states", "method": {"name": "r²SCAN+U+rVV10 (U = 1 eV on Cr), with Löwdin's projections of the states", "program": "our DFT code", "known_error": "In our tests on eleven compounds of Cr to Ni, VASP's U, which acts on other orbitals than our DFT code's, gave the d states 1 to 9 points more of the valence edge, in one made the lowest empty state another band's, and moved the d states' centre up by up to 0.4 eV and the anion's p down by up to 0.6 in the five where those were compared, while another choice of orbitals often changes a share by 10 to 60% of itself."}, "notes": ["Our DFT code projects the states on free atoms' orbitals, made orthogonal by Löwdin's method, and our own script averages over energy, so counts and shares are approximate.", "A shell's centre is the mean energy of the middle 80% of its filled states, over all its element's atoms, and its marks are the means around their 10% and 90% points. Its count includes its share of the bonds, so a formally empty shell has one too.", "Energies are from the valence-band top, and states are counted down to −12 eV. A shell may have gaps between its marks, so its centre is a mean and needn't be a level. Weight in a distant band can pull a mark far out, and the centre too.", "The U lowers the filled states of the shell that it acts on and raises the empty ones, so these figures depend on its size.", "The shares of the highest filled and the lowest empty state are means over any states that are degenerate with them. Those within 0.3 eV can differ, since a flatter band nearby can outweigh that state.", "The rest of the states lies in shells that aren't named, such as most elements' outer s, or in no orbital, as between the atoms. Most metals' empty p shells aren't projected on, so their neighbours' counts and shares take in part of that weight.", "The remaining notes are on the crystal's structure and ground state.", "In our tests on oxides, the gap in r²SCAN with a U missed measured ones by 0.5 eV on average, and was about as often too wide as too narrow.", "r²SCAN+U+rVV10 can choose the wrong magnetic order, or give one to a crystal that really has none."], "caution": "Some of these results are doubtful; see the notes after them.", "structure": {"cell": {"a": 7.821, "b": 4.896, "c": 11.789, "beta": 96.15}, "sites": [["Cr", "2a", 0, 0, 0], ["H", "4g", 0.2991, 0.0933, 0.3733], ["H", "4g", 0.4768, 0.0428, 0.8612], ["H", "4g", 0.5037, 0.3791, 0.3645], ["P", "2e", 0, 0.7533, 0.25], ["P", "4g", 0.2276, 0.4914, 0.0967], ["O", "4g", 0.0768, 0.0868, 0.8512], ["O", "4g", 0.1467, 0.3235, 0.5041], ["O", "4g", 0.145, 0.4426, 0.7142], ["O", "4g", 0.2026, 0.1908, 0.0751], ["O", "4g", 0.4104, 0.1229, 0.3464], ["O", "4g", 0.4209, 0.4446, 0.6243]], "relaxed_in": "r²SCAN+U+rVV10 (U = 1 eV on Cr)", "starting_structure": "a calculated one from the Materials Cloud three-dimensional crystals database, as copied in the data set Massive Atomic Diversity"}, "values": {"filled_shells": {"Cr 3d": {"electrons_per_atom": 4.0, "centre_eV": -2.2, "lower_mark_eV": -6.2, "upper_mark_eV": -0.2}, "H 1s": {"electrons_per_atom": 0.4, "centre_eV": -7.56, "lower_mark_eV": -8.9, "upper_mark_eV": -4.8}, "P 3p": {"electrons_per_atom": 1.1, "centre_eV": -6.57, "lower_mark_eV": -10.5, "upper_mark_eV": -3.0}, "O 2p": {"electrons_per_atom": 5.0, "centre_eV": -4.04, "lower_mark_eV": -8.1, "upper_mark_eV": -1.6}}, "shares_within_0.3_eV_of_the_valence_band_top_percent": {"Cr 3d": 57, "O 2p": 38, "P 3p": 1, "the rest": 3}, "shares_within_0.3_eV_of_the_conduction_band_bottom_percent": {"Cr 3d": 68, "O 2p": 17, "P 3p": 3, "the rest": 12}, "shares_of_the_highest_filled_state_percent": {"Cr 3d": 52, "O 2p": 44, "P 3p": 1, "the rest": 3}, "shares_of_the_lowest_empty_state_percent": {"Cr 3d": 67, "O 2p": 15, "P 3p": 5, "the rest": 12}, "other_spins_edge_below_the_valence_band_top_eV": 1.14, "other_spins_edge_above_the_conduction_band_bottom_eV": 0.7, "top_and_bottom_have_opposite_spins": false}, "ground_state": {"method": "r²SCAN+U+rVV10", "program": "our DFT code", "energy_above_hull_meV_per_atom": 9, "magnetic_order": "ferromagnetic", "kind_of_order_is_decided_in_this_method": false}, "notes_on_the_results": {"notes": ["What a shell has below the lowest energy that is counted, as in the 2s bands of N, O and F, is left out, so its count can be short. That limit may run through a band here, so the marks and centres of P 3p may depend on it.", "The remaining notes are on the crystal's structure and ground state.", "The magnetic order is undecided, since the lowest states are too close to rank with confidence.", "The gap depends on the order: in r²SCAN+U+rVV10 and on the same k-points, another state, with opposed spins and no net moment, has a gap that is 0.06 eV wider."]}, "run_times": {"this_property": ["Our DFT code, r²SCAN+U+rVV10 single point with density of states (44 atoms, 60 k-points, 420-point k-mesh for the density of states, spin-polarised): 2.4 min on 16 vCPUs (AMD EPYC)."]}}